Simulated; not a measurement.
{"formula": "Ba4SrAu3", "space_group": "Cc", "property": "surface energy and work function", "of": {"face": "(1 3 2)", "terminations": ["Ba3Sr0.5Au2 (out of Ba4SrAu3), with Ba4SrAu3 at 2.34 Å beneath it as cut", "BaSr0.5Au (out of Ba4SrAu3), with Ba4SrAu3 at 2.33 Å beneath it as cut"]}, "method": {"name": "r²SCAN on a slab", "program": "dft", "known_error": "In our r²SCAN tests, work functions were 0.2 eV too low on average and up to 0.7 (37 faces of 16 crystals), and five elements' mean surface energies within 21% of measurement; compounds' are untested."}, "notes": ["The surface stress is rough: in our test on one face of a metal, it went from 0.8 to 1.9 N/m with the mesh and the thickness.", "The cut isn't flat, but goes round some atoms.", "The cut breaks 6.6 Ba–Au (3.24 to 3.36 Å) and 1.0 Sr–Au (3.16 Å) bonds per nm², for the two new faces together.", "The slab's two sides differ, so its energy and stress are their means, and any pair of numbers is in the order of the terminations.", "The slab is bare and stoichiometric. A learned potential (PET-OMat) chose its cut and starting positions, from which r²SCAN relaxed it, with its middle held. A reconstruction may have been missed, and no other thickness was tried.", "The values leave out spin–orbit coupling."], "structure": {"cell": {"a": 15.801, "b": 8.164, "c": 12.015, "beta": 112.52}, "sites": [["Ba", "4a", 0, 0.1612, 0], ["Ba", "4a", 0.0933, 0.3248, 0.7013], ["Ba", "4a", 0.1884, 0.164, 0.4066], ["Ba", "4a", 0.2905, 0.3322, 0.102], ["Sr", "4a", 0.3987, 0.1687, 0.8016], ["Au", "4a", 0.0896, 0.4994, 0.449], ["Au", "4a", 0.2057, 0.002, 0.6642], ["Au", "4a", 0.486, 0.4916, 0.7462]], "relaxed_in": "r²SCAN", "starting_structure": "a calculated one from the Alexandria database", "slab": {"atoms": 80, "thickness_A": 11.7, "surface_cell": {"a": 17.21, "b": 17.75, "gamma": 93.1}}}, "values": {"mean_surface_energy_J_per_m2": 0.5, "work_function_eV": [2.39, 2.4], "mean_tensile_surface_stress_averaged_over_directions_N_per_m": 0.2, "outer_atoms_move_out_from_slab_middle_A": [{"Au": {"least": -0.28, "greatest": -0.12}, "Ba": {"least": -0.24, "greatest": 0.01}, "Sr": -0.17}, {"Au": -0.22, "Ba": -0.17, "Sr": -0.36}]}, "ground_state": {"method": "r²SCAN", "program": "dft", "energy_above_hull_meV_per_atom": 16, "magnetic_order": "none"}, "notes_on_the_results": {"notes": ["Relaxing forms new Au–Au bonds of 2.96 Å.", "Another cut of this face gives 0.48 J/m², as the mean of its two sides."]}, "run_times": {"this_property": ["The learned potential PET-OMat, first guess at the structure, which DFT may not use (16 atoms): 8 s on 4 vCPUs (AMD EPYC).", "The learned potential PET-OMat, screening and relaxations of candidate slabs, 3 runs (at most 112 atoms): from 42 s (1 face) to 6.2 min (18 faces) on 16 vCPUs (AMD EPYC), summing to 7.8 min.", "r²SCAN relaxation in a fixed cell, 5 runs (cell with vacuum): from 1.8 min (32 atoms, 15 k-points, 5 steps) to 16 min (80 atoms, 9 k-points, 7 steps) on 16 vCPUs, summing to 33 min.", "r²SCAN relaxation in a fixed cell (80 atoms, 9 k-points, cell with vacuum, 8 steps): 12 min on 32 vCPUs (Intel Xeon).", "r²SCAN single point, 9 runs: from 67 s (16 atoms, 315 k-points) to 12 min (80 atoms, 16 k-points, cell with vacuum) on 16 vCPUs, summing to 49 min.", "Together these used 30 vCPU-hours.", "These runs were for 6 cuts of its faces together."]}}